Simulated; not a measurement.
{"formula": "CaVP2O7", "space_group": "P2_1/c", "property": "Bader charges", "method": {"name": "r²SCAN+U (U = 1 eV on V), with Bader's analysis of the density", "program": "our DFT code", "known_error": "In our tests on over 100 crystals, our DFT code's and VASP's mean charges of an element differed by 0.01 e in the median, and by about 0.3 e at most, in perchlorates, where our DFT code's match a calculation with all the electrons."}, "notes": ["Sites are numbered by element in the order of the structure's list, and are given only where an element's atoms differ by 0.05 e or more.", "A Bader charge is not an oxidation state: in a salt it's usually smaller, and in an alloy it also counts how the atoms share the space.", "Our own script averages the atoms' charges, and gives any maximum of the density on a bond between two like atoms of a non-metal or metalloid to those atoms.", "The remaining notes are on the crystal's structure and ground state.", "In our tests on oxides, the gap in r²SCAN with a U missed measured ones by 0.5 eV on average, and was about as often too wide as too narrow.", "r²SCAN+U can choose the wrong magnetic order, or give one to a crystal that really has none."], "structure": {"cell": {"a": 7.365, "b": 8.755, "c": 9.121, "beta": 116.64}, "sites": [["Ca", "4e", 0.2371, 0.0512, 0.3852], ["V", "4e", 0.2641, 0.0689, 0.8799], ["P", "4e", 0.0333, 0.7497, 0.9695], ["P", "4e", 0.4617, 0.732, 0.2692], ["O", "4e", 0.0219, 0.1069, 0.6381], ["O", "4e", 0.0552, 0.607, 0.3859], ["O", "4e", 0.1042, 0.2326, 0.9481], ["O", "4e", 0.2515, 0.6996, 0.1104], ["O", "4e", 0.3851, 0.2416, 0.2996], ["O", "4e", 0.4525, 0.6231, 0.8568], ["O", "4e", 0.4881, 0.589, 0.3731]], "relaxed_in": "r²SCAN+U (U = 1 eV on V)", "starting_structure": "a calculated one from the Materials Project"}, "values": {"mean_charges_e": {"Ca": 1.66, "V": 1.61, "P": 3.89, "O": -1.58}, "charges_of_unlike_sites_e": {"O1": -1.56, "O2": -1.57, "O3": -1.57, "O4": -1.64, "O5": -1.57, "O6": -1.58, "O7": -1.56}, "mean_basin_volumes_Å3": {"Ca": 12.1, "V": 10.8, "P": 2.8, "O": 14.7}}, "ground_state": {"method": "r²SCAN+U", "program": "our DFT code", "energy_above_hull_meV_per_atom": 22, "magnetic_order": "antiferromagnetic"}, "notes_on_the_results": {"notes": ["The remaining notes are on the crystal's structure and ground state.", "Another structure of this formula, one from the Materials Project in space group P-1, lies 22 meV per atom below the crystal."]}, "run_times": {"this_property": ["Our DFT code, r²SCAN+U single point with Bader charges (44 atoms, 72 k-points, spin-polarised): 2.0 min on 16 vCPUs (AMD EPYC)."]}}